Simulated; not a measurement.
{"formula": "Li3Mn(PO4)2", "space_group": "C2/c", "property": "effective masses", "method": {"name": "r²SCAN+U without spin–orbit coupling or phonons, as the bare bands' conductivity masses, averaged over each edge's carriers at 300 K", "program": "The DFT code and BoltzTraP2 26.3.1"}, "notes": ["A carrier's mass is the harmonic mean over directions.", "The distance to the next band is the least at one k-point, among the states within 0.1 eV of the edge.", "A density-of-states mass is that of one band with both spins which would hold as many carriers.", "The moments are held in their order, which a real crystal may have lost at 300 K. Another order, even of nearly the same energy, can halve or double a heavy mass.", "Values are capped at 50 mₑ. A heavier mass is only rough, and the interpolation's noise can make it far too light.", "These masses can depend strongly on the U, and with the same U two codes differed by a quarter in one of our tests. Real carriers in such a crystal may hop as small polarons, which are left out.", "Coordinates of k are in the reciprocal axes of the conventional cell.", "The remaining notes are on the crystal's structure and ground state.", "In our tests on oxides, the gap in r²SCAN with a U missed measured ones by 0.5 eV on average, and was about as often too wide as too narrow.", "r²SCAN+U can choose the wrong magnetic order, or give one to a crystal that really has none."], "caution": "Some of these results are doubtful; see the notes after them.", "structure": {"cell": {"a": 8.868, "b": 4.66, "c": 13.638, "beta": 99.76}, "sites": [["Li", "4e", 0, 0.0146, 0.25], ["Li", "8f", 0.1672, 0.4931, 0.6643], ["Mn", "4a", 0, 0, 0], ["P", "8f", 0.1569, 0.4952, 0.3833], ["O", "8f", 0.0379, 0.264, 0.8586], ["O", "8f", 0.1099, 0.3196, 0.4683], ["O", "8f", 0.1676, 0.3004, 0.294], ["O", "8f", 0.1843, 0.1418, 0.0839]], "relaxed_in": "r²SCAN+U (U = 1.7 eV on Mn)", "starting_structure": "a calculated one from the Alexandria database"}, "values": {"electron_mass_mₑ": "over 50", "electron_masses_by_direction_mₑ": {"at 5° from a": "over 50", "along b": "over 50", "at 5° from the normal to the ab plane": "over 50"}, "electron_density_of_states_mass_mₑ": 23, "effective_density_of_conduction_states_at_300_K_per_cm3": 2.8e+21, "conduction_bottom_at": "zone-boundary point k = (1, 0, 0)", "distance_to_the_next_conduction_band_of_its_spin_eV": 0.0, "distance_to_the_conduction_bottom_of_the_other_spin_eV": 1.79, "hole_mass_mₑ": 3.6, "hole_masses_by_direction_mₑ": {"along b": 2.2, "at 7° from c": 3.6, "at 7° from the normal to the bc plane": 8.4}, "hole_density_of_states_mass_mₑ": 3.1, "effective_density_of_valence_states_at_300_K_per_cm3": 1.4e+20, "valence_top_at": "zone-boundary point k = (0.5, 0.5, 0)", "distance_to_the_next_valence_band_of_its_spin_eV": 0.04, "distance_to_the_valence_top_of_the_other_spin_eV": 0.63}, "ground_state": {"method": "r²SCAN+U", "program": "dft", "energy_above_hull_meV_per_atom": 19, "magnetic_order": "ferromagnetic", "kind_of_order_is_decided_in_this_method": false}, "notes_on_the_results": {"notes": ["Electrons, whose edge lies at the zone-boundary point k = (1, 0, 0): 110 mₑ at 5° from a, 200 along b and 390 at 5° from the normal to the ab plane, with a harmonic mean of 180. Their density-of-states mass, that of one band with both spins which would hold as many carriers as all their valleys do, is 23.1 mₑ. At the edge's own wavevector, the next band of its spin lies 0.02 eV higher. Among the states within 0.1 eV of the edge, that vertical distance falls to zero. The other spin's edge lies about 1.79 eV higher.", "The gap of these bands, 2.02 eV, is well under HSE06's, 3.60, but HSE06 can overstate the gaps of such compounds, so either may be the nearer.", "The remaining notes are on the crystal's structure and ground state.", "The magnetic order is undecided, since the lowest states are too close to rank with confidence.", "The gap depends on the order: in r²SCAN+U and on the same k-points, another state, with opposed spins and no net moment, has a gap that is 0.06 eV wider."], "on_the_method": {"known_error": "We have no test on magnets or on bands as narrow as its electrons' and holes', whose masses depend strongly on the functional and the U, and whose real carriers often hop as small polarons."}}, "run_times": {"this_property": ["r²SCAN+U single point with band energies, 6 runs (28 atoms, 192 k-points, spin-polarised): from 13 s (bands at 1 k-point) to 93 s (bands at 320 k-points) on 16 vCPUs, summing to 5.4 min.", "BoltzTraP2, band interpolation and Boltzmann transport (28 atoms, 5 bands, 361 irreducible k-points): 5 s on 4 vCPUs (AMD EPYC).", "Together these used 87 vCPU-minutes."]}}